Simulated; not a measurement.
{"what": "Modifying a surface, as before an etch: O replaced by 2 F, on bare amorphous Al₂O₃", "coverage": "3 exchanges in the cell, which is 2.7 per nm²", "series": "The coverage changes, through 1, 3, 6, 8 and 11 in the cell.", "method": "Plane-wave PAW DFT in our DFT code, with a smooth cutoff centred on 570 eV, a Γ-centred 2×2 mesh, a dipole correction, and Gaussian smearing of 0.02 eV, extrapolated to zero. Slabs and gases were relaxed in r²SCAN+rVV10. RPBE, rev-vdW-DF2 and HSE06 are single points on the r²SCAN+rVV10 structures and lattice, and of those only rev-vdW-DF2 has dispersion. The cell keeps the untreated lattice, so a modified layer can be strained. Energies have no zero-point, thermal or spin–orbit terms, and none is a barrier. Each slab's energy had a search for lower electronic states, spin-polarised ones included (a lighter one in HSE06). Each gas is the lowest of a few shapes, in each functional's own lowest spin, which needn't be the measured ground state.", "starting_surface": "Al₃₆H₆O₅₇, over 110.9 Å². The slab was cut from a glass that the learned potential PET-MAD-S 1.6 quenched from the melt, and that r²SCAN+rVV10 relaxed to zero stress. Its lower part is held, and carries three split water molecules. That potential placed the water, and annealed the slab, and r²SCAN+rVV10 then chose among several forms. This is one patch of 1.1 nm² of one glass, whose sites differ from each other and from other patches'.", "search": "Basin hopping with short anneals, on the learned potentials PET-MAD-XS and PET-MAD-S (1.6), which have no spin, tried 5,799 structures, with the added atoms on the surface, in its bonds and beneath it. From the lowest, 200 more were tried on another learned potential. The lowest structures at a neighbouring coverage (after a further search) and with other added elements were also tried here, first on a learned potential. The surface's own atoms could move, but none was added or lost beyond the exchange, which fixes only the net composition. A structure didn't count if a molecule had come off, if two like added atoms had bonded, if one lay among the held atoms, or if it stood over 6 Å above the starting top. DFT calculated 20 of them and relaxed 17, with PET-MAD-S choosing the optimiser's steps. The lowest in this cell needn't be the real surface's form, nor one that it can reach.", "known_errors": "This surface's values haven't been checked against measurements. On elemental metals, r²SCAN+rVV10 overbound 14 measured adatoms by a mean 12% of their bonds (0.41 eV), and RPBE erred by 5%. Against nine measured enthalpies of reactions among main-group gases, the bare electronic energies were off by a mean 2% (0.16 eV) in r²SCAN+rVV10, 8% in RPBE, 5% in rev-vdW-DF2 and 2% in HSE06. Against four of tungsten's fluorides, which also lack spin–orbit coupling, r²SCAN+rVV10 overbound by a mean 7% (0.9 eV). Removal energies haven't been checked against measurements, and aren't etch rates. They can jump by several eV between coverages, with how well the hole heals. Of about 1,600 whose remaining atoms another calculation also reached, a fifth were over 10% lower with the rest in its lowest known form. RPBE's removal energies can be far below the others'. In one test each on Si, TiN and HfO₂, relaxing the slabs in RPBE at its own volume raised them by 1, 5 and 19% (up to 0.65 eV), which closed under a fifth of that difference. A second search, twice as hard and from another seed, ended over 0.05 eV a cell above or below the first in 3 of 78 plain overlayers, and in 33 of 76 rebuilt layers. Those 33 differed by a median 3% of the mean reaction energy (0.04 eV), and four by over 10%. On the same structures and one k-point, VASP differed from our DFT code by a mean 0.7% in both 173 reaction energies (0.01 eV) and 100 removal energies (0.03 eV). Lower structures can still have been missed. A rebuilt layer's shift of levels depends on the structure that its search ended in, which all the methods share. In 76 such layers a second search moved it by a mean 22% (0.24 eV) in r²SCAN+rVV10, and by up to 2 eV, with a change of sign. It moved 78 plain overlayers' shifts by a mean 4%, and seven of those by 0.05 to 0.5 eV.", "doubts": ["Some of these results are doubtful; see the notes after them."], "lowest_structure_in_r²SCAN+rVV10": "Back bonds broken in the cell, besides those of the atoms that were exchanged: 4. Added atoms that lie beneath a neighbour: 1. Atoms other than H, N, O, S and halogens that lie over 1.2 Å from the starting places that they best match: 2 Al (up to 1.3 Å). New bonds among the surface's own atoms: 6 Al–O.", "reaction_energies_eV (negative is downhill)": [{"reaction": "O(surface) + 2 HF(g) → 2 F(surface) + H₂O(g)", "mean_from_the_starting_surface": {"r²SCAN+rVV10": -2.56, "RPBE": -2.16, "rev-vdW-DF2": -2.37, "HSE06": -2.31}, "methods_on_its_sign": "they agree", "mean_from_1_to_3_in_the_cell": {"r²SCAN+rVV10": -2.21, "RPBE": -2.03, "rev-vdW-DF2": -2.1, "HSE06": -2.01}}, {"reaction": "O(surface) + F₂(g) → 2 F(surface) + 1/2 O₂(g)", "mean_from_the_starting_surface": {"r²SCAN+rVV10": -5.7, "RPBE": -5.19, "rev-vdW-DF2": -5.36, "HSE06": -5.51}, "methods_on_its_sign": "they agree"}], "taking_off_an_atom": {"about": "The energy to take one atom of the surface into the gas, alone or with ligands from within 5 Å. PET-MAD-S ranked up to 12 unlike atoms that have enough within that reach, mostly with only their own and the nearest others, and DFT relaxed what the easiest of those left behind. That had no further search, so each value is an upper bound on its reaction's energy in this cell. A lone atom was taken from a modified site. Bonds and moves are net changes, since a like atom can drop into the hole. Only these products were tried.", "from_this_surface": [{"leaves_as": "AlF₃(g)", "its_unpaired_electrons_in_r²SCAN+rVV10": 0, "energy_eV": {"r²SCAN+rVV10": 5.24, "RPBE": 3.52, "rev-vdW-DF2": 4.65, "HSE06": 4.45}, "methods_on_the_sign": "they agree", "bonds_cut": {"Al–O": 3, "Al–F": 3}, "net_bonds_gained_by_the_rest": {"Al–O": 1, "Al–F": -1}, "its_ligands": "It had 2 of its 3 ligands, and took 1 from other atoms.", "atoms_tried": 10, "largest_move_of_the_rest_Å": 0.98}]}, "the_modified_layer": {"about": "All in r²SCAN+rVV10, as means over each group. For the surface's own atoms, two numbers are the values before and after the modification. Bonds are judged by distance. A back bond joins two of the starting surface's atoms, other than H and terminal groups, and counts as broken once it's 25% longer or another atom has gone into it. ICOHP (more negative for a stronger covalent bond, and not a bond energy) and the bond order ICOBI come from our DFT code's own, still provisional projection, and compare only between bonds of the same elements. Bader's charges are left out where their basins are in doubt. Löwdin's depend on the projection, and show only trends.", "added_atoms": [{"atoms": "3 F, bonded to 2 Al", "height_over_those_Å": 0.7, "Bader_charge_e": -0.91, "Löwdin_charge_e": -0.46, "F–Al": {"length_Å": 1.871, "range_Å": [1.76, 1.95], "ICOHP_eV": -4.73, "ICOBI": 0.35}}, {"atoms": "2 F, bonded to 1 Al", "height_over_those_Å": 1.59, "Bader_charge_e": -0.88, "Löwdin_charge_e": -0.54, "F–Al": {"length_Å": 1.644, "ICOHP_eV": -7.86, "ICOBI": 0.66}}, {"atoms": "1 F, bonded to 2 Al, with at least one of those over 0.6 Å above it", "height_over_those_Å": -0.34, "Bader_charge_e": -0.92, "Löwdin_charge_e": -0.46, "F–Al": {"length_Å": 1.82, "range_Å": [1.74, 1.9], "ICOHP_eV": -4.99, "ICOBI": 0.36}}], "lowest_and_highest_added_atom_over_the_starting_top_Å": [-3.71, 1.21], "mean_distance_to_the_nearest_like_added_atom_Å": {"F": 3.17}, "the_surface's_atoms": [{"atoms": "5 Al, bonded to 1 F of the added atoms", "rise_Å": 0.13, "Bader_charge_e": [2.58, 2.59], "change_of_Löwdin_charge_e": 0.04, "back_bonds_an_atom": {"before": 4.6, "kept": 3.6, "broken": 0.4, "lost_in_the_exchange": 0.6, "new": {"O": 0.2}}, "kept_back_bonds": {"to": "O", "length_Å": [1.826, 1.838], "ICOHP_eV": [-5.61, -5.49], "ICOBI": [0.513, 0.5]}}, {"atoms": "1 Al, bonded to 2 F of the added atoms", "rise_Å": -1.21, "Bader_charge_e": [2.54, 2.61], "change_of_Löwdin_charge_e": -0.03, "back_bonds_an_atom": {"before": 3.0, "kept": 1.0, "lost_in_the_exchange": 2.0, "new": {"O": 2.0}}, "kept_back_bonds": {"to": "O", "length_Å": [1.765, 1.75], "ICOHP_eV": [-5.41, -6.25], "ICOBI": [0.511, 0.545]}}, {"atoms": "1 Al, bonded to 3 F of the added atoms", "rise_Å": 0.54, "Bader_charge_e": [2.6, 2.62], "change_of_Löwdin_charge_e": 0.12, "back_bonds_an_atom": {"before": 5.0, "kept": 2.0, "broken": 2.0, "lost_in_the_exchange": 1.0}, "kept_back_bonds": {"to": "O", "length_Å": [1.923, 1.862], "ICOHP_eV": [-4.42, -4.85], "ICOBI": [0.402, 0.439]}}], "broken_back_bonds_in_the_cell": 4}, "levels_eV": {"about": "The edges are the highest filled and lowest empty levels on the mesh, from the vacuum over the top face. The whole slab's are often states of its untreated back, so the upper half's take only levels with a third or more of their weight above about the starting slab's middle, and can jump by 1 eV or more as a level crosses that share. They are a thin slab's, which may be surface states, and aren't the bulk's ionisation energy or electron affinity.", "edges": {"r²SCAN+rVV10": {"before": {"whole_slab": [-7.21, -2.87], "upper_half": [-7.21, -2.87]}, "after": {"whole_slab": [-8.63, -3.98], "upper_half": [-8.63, -3.98]}}, "HSE06": {"before": {"whole_slab": [-8.04, -2.64], "upper_half": [-8.04, -2.64]}, "after": {"whole_slab": [-9.51, -3.8], "upper_half": [-9.51, -3.11]}}}, "rise_of_the_vacuum_level_over_the_held_atoms'_potential": {"r²SCAN+rVV10": 1.25, "RPBE": 1.24, "rev-vdW-DF2": 1.21, "HSE06": 1.29}}, "other_structures": {"others_that_r²SCAN+rVV10_relaxed_to_within_0.01_to_0.2_eV_a_cell": 5, "some_with_other_sites_or_bonds (which needn't be the next lowest)": [{"r²SCAN+rVV10_energy_above_this_one_eV_a_cell": 0.01, "added_atoms": "3 F bonded to 1 Al; 2 F bonded to 2 Al; 1 F bonded to 2 Al, with at least one of those over 0.6 Å above it. Broken bonds of the surface's own: 1. New ones: 2."}, {"r²SCAN+rVV10_energy_above_this_one_eV_a_cell": 0.15, "added_atoms": "3 F bonded to 2 Al; 2 F bonded to 1 Al; 1 F bonded to 2 Al, with at least one of those over 0.6 Å above it. Broken bonds of the surface's own: 4. New ones: 7."}, {"r²SCAN+rVV10_energy_above_this_one_eV_a_cell": 0.91, "added_atoms": "4 F bonded to 2 Al; 2 F bonded to 1 Al. Broken bonds of the surface's own: 0. New ones: 2."}]}, "structure": {"about": "Relaxed in r²SCAN+rVV10, in Cartesian Å, and without its 30 deepest atoms.", "cell": [[10.363, 0.0, 0.0], [-0.074, 10.699, 0.0], [0.0, 0.0, 30.0]], "added": ["F 7.17 5.81 13.31", "F 9.77 2.23 13.31", "F 8.98 6.93 11.75", "F 8.69 4.37 11.50", "F 1.15 7.93 11.12", "F 4.38 3.25 8.38"], "others": ["Al 9.32 2.00 11.75", "Al 7.47 5.74 11.69", "O 7.60 1.66 11.37", "O 6.19 4.50 11.07", "O 3.54 9.85 11.05", "O 9.66 0.45 10.90", "O 3.49 6.68 10.86", "O 6.39 6.95 10.82", "O 6.38 9.85 10.67", "Al 2.87 8.33 10.63", "O 3.49 4.14 10.60", "Al 6.64 2.88 10.56", "O 0.62 5.34 10.56", "O 0.00 2.78 10.48", "O 5.13 1.82 10.48", "Al 5.06 5.74 10.40", "Al 4.94 0.02 10.39", "Al 7.99 0.07 10.39", "Al 10.08 6.84 10.38", "Al 2.33 5.37 10.31", "Al 6.91 8.32 9.88", "Al 3.67 2.61 9.83", "O 8.58 8.97 9.83", "Al 9.55 4.23 9.79", "Al 0.55 1.21 9.75", "O 8.73 5.96 9.48", "O 1.01 10.20 9.45", "O 2.39 1.51 9.42", "O 7.91 3.20 9.26", "Al 10.08 9.20 8.92", "O 2.84 8.53 8.85", "O 0.31 7.50 8.76", "Al 2.63 10.41 8.65", "O 5.20 5.78 8.65", "O 7.34 0.49 8.61", "O 4.49 10.61 8.59", "O 2.44 5.65 8.54", "O 9.89 1.36 8.23", "O 6.30 8.40 8.18", "Al 8.21 1.95 8.06", "Al 1.99 7.26 8.03", "O 10.04 4.50 7.92", "Al 6.01 10.19 7.73", "Al 8.88 5.90 7.70", "Al 4.01 4.95 7.60", "O 9.97 9.60 7.25", "Al 5.88 6.84 7.18", "O 7.27 5.50 7.12", "O 1.94 10.63 6.96", "Al 0.95 4.02 6.78", "Al 0.23 0.58 6.74", "O 4.10 6.63 6.67", "O 2.73 4.05 6.62", "O 7.60 2.53 6.50", "O 9.01 7.10 6.36", "O 1.59 7.61 6.33", "O 0.80 2.33 6.24", "O 5.13 4.17 6.17", "Al 10.31 8.27 6.16", "Al 6.88 4.15 6.11", "O 5.97 10.43 5.97", "O 6.33 7.54 5.53", "O 4.03 1.36 5.51", "Al 2.94 10.63 5.50", "Al 3.14 7.39 5.43", "O 9.39 0.71 5.42"]}, "beyond_DFT": {"method": "The RPA is exact exchange and the random-phase approximation's correlation on PBEsol's orbitals, in our DFT code, as single points without spin on the r²SCAN+rVV10 structures, and rSE adds renormalised single excitations. The slabs have one shifted k-point, or 2×2 where that needed a large correction, and 10 Å or more of vacuum, and the response a cutoff of 200 eV, with our DFT code's own corrections for the mesh and that cutoff. A 2×2 mesh moved three such energies by at most 2%, and six with large corrections by 1 to 22% (about 0.02 eV at most). 400 eV moved three on Si(100) by about 1%. These values haven't been checked against measurements.", "k_mesh": "1×1", "reaction": "O(surface) + 2 HF(g) → 2 F(surface) + H₂O(g)", "mean_from_the_starting_surface_eV": {"RPA": -2.35, "RPA+rSE": -2.48}}, "notes_on_the_results": {"doubts": ["An added atom is bonded to a held one, so the slab is thin for this layer."]}, "run_times": ["r²SCAN+rVV10 relaxation of the starting surface in our DFT code, with other functionals' single points (99 atoms): 1,185 s on 16 vCPUs (Intel Xeon).", "r²SCAN+rVV10 relaxations of a gas in our DFT code, with other functionals' single points, 5 runs (2 to 4 atoms): 85 to 1,851 s each on 8 vCPUs (AMD EPYC).", "relaxations with the treatment undone, on the learned potential PET-MAD-S (1.6): 211 s on 16 vCPUs (Intel Xeon).", "HSE06 single points in our DFT code, from r²SCAN+rVV10's states (99 atoms): 407 s on 32 vCPUs (Intel Xeon).", "basin hopping on the learned potentials PET-MAD-XS and PET-MAD-S (1.6), 3 runs (102 atoms): 1,325 to 1,681 s each on 16 vCPUs (AMD EPYC, Intel Xeon).", "random changes to structures, with no calculation: 7 s on 4 vCPUs (Intel Xeon).", "relaxations with a learned potential, and not DFT, 3 runs (102 atoms): 2 to 23 s each on one shared H100.", "r²SCAN+rVV10 relaxations of a coverage's candidates in our DFT code, with other functionals' single points, 2 runs (102 atoms): 294 to 2,413 s each on 16 vCPUs (AMD EPYC, Intel Xeon).", "r²SCAN+rVV10 relaxations of the surfaces that products leave behind, in our DFT code, with other functionals' single points (98 atoms): 900 s on 16 vCPUs (Intel Xeon).", "HSE06 single points in our DFT code, from r²SCAN+rVV10's states (102 atoms): 43 s on one H100.", "the RPA on PBEsol's orbitals, in our DFT code, 3 runs (3 to 102 atoms): 14 to 42 s each on one H100.", "the RPA on PBEsol's orbitals, in our DFT code (2 atoms): 10 s on one H200."]}